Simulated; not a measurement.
{"formula": "LaPdPt2Si2", "space_group": "P-3m1", "property": "Bader charges", "method": {"name": "r²SCAN, with Bader's analysis of the density", "program": "our DFT code", "known_error": "In our tests on over 100 crystals, our DFT code's and VASP's mean charges of an element differed by 0.01 e in the median, and by about 0.3 e at most, in perchlorates, where our DFT code's match a calculation with all the electrons."}, "notes": ["A Bader charge is not an oxidation state: in a salt it's usually smaller, and in an alloy it also counts how the atoms share the space.", "Our own script averages the atoms' charges, and gives any maximum of the density on a bond between two like atoms of a non-metal or metalloid to those atoms.", "Electrons between the atoms, as in an electride, count as an atom's unless the density has a maximum there.", "The values leave out spin–orbit coupling."], "structure": {"cell": {"a": 4.211, "c": 7.069}, "sites": [["La", "1a", 0, 0, 0], ["Pd", "1b", 0, 0, 0.5], ["Pt", "2d", "1/3", "2/3", 0.3007], ["Si", "2d", "1/3", "2/3", 0.6718]], "relaxed_in": "r²SCAN", "starting_structure": "a calculated one from the Alexandria database"}, "values": {"mean_charges_e": {"La": 1.71, "Pd": -0.19, "Pt": -1.59, "Si": 0.83}, "mean_basin_volumes_Å3": {"La": 21.1, "Pd": 15.2, "Pt": 23.6, "Si": 12.5}}, "ground_state": {"method": "r²SCAN", "program": "our DFT code", "energy_above_hull_meV_per_atom": 64, "magnetic_order": "none"}, "notes_on_the_results": {"notes": ["The remaining notes are on the crystal's structure and ground state.", "Spin–orbit coupling takes the ground state's density of states at the Fermi level from 0.38 to 0.29 per eV per atom."]}, "run_times": {"this_property": ["Our DFT code, r²SCAN single point with Bader charges (6 atoms, 972 k-points): 32 s on 4 vCPUs (Intel Xeon)."]}}